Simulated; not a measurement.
{"formula": "BiCr2WO8", "space_group": "Cmmm", "property": "relaxed structure and formation energy", "method": {"name": "r²SCAN+U (U = 1 eV on Cr and 3 eV on W)", "program": "dft", "known_error": "On oxides and halides with a U in our tests, it missed measured formation enthalpies by 0.03 eV per atom and volumes by 1% on average. Its competing phases and elements may have used any of our builds. Put on one zero, their energies agreed within 0.13 meV per atom in nine of ten, but about one magnetic run in fifty ended in another state."}, "notes": ["A learned potential took the relaxation's first steps, and DFT finished it. No distortion of lower symmetry was looked for, except any that an order of spins or orbitals brings, so the crystal may be unstable against one.", "The values with spin–orbit coupling rest on a further run, with no atom moved and the spins started along c. All the others leave it out. Without spin–orbit coupling, the formation energy of a compound of Pb or Bi is probably too low.", "The hull is built from a list of measured and predicted phases of these elements, in the same method. Most of those were relaxed by a learned potential and then loosely by DFT, which in a few left the potential's cell as it was.", "The energies of the metals with a U, and of O₂, F₂ and Cl₂, each have a shift that is fitted to measured formation enthalpies.", "The states at the Fermi level are averaged over about 0.1 eV.", "A label such as O1 counts that element's sites, in the structure's order.", "The formation energy is relative to rhombohedral Bi, Cr's fitted energy, W's fitted energy and O₂'s fitted energy.", "Our list of phases has no other structure of this formula, so none was compared.", "The formation energy isn't corrected for spin–orbit coupling.", "r²SCAN+U can choose the wrong magnetic order, or give one to a crystal that really has none."], "caution": "Some of these results are doubtful; see the notes after them.", "values": {"formation_energy_eV_per_atom": -1.955, "energy_above_hull_meV_per_atom": 122, "band_gap_eV": 0.0, "states_at_fermi_level_per_eV_per_atom": 0.09, "unenhanced_sommerfeld_coefficient_mJ_per_K2_per_mol_of_atoms": 0.22, "density_g_per_cm3": 7.56, "volume_Å3_per_atom": 11.43, "magnetic_order": "ferrimagnetic", "kind_of_order_is_decided_in_this_method": false, "net_moment_μB_per_formula_unit": 0.25, "band_gap_with_spin_orbit_eV": 0.0, "states_at_fermi_level_with_spin_orbit_per_eV_per_atom": 0.09, "dimensions_of_bonding": 3, "is_polar": false, "nearest_neighbours_Å": {"W–O": 1.92, "Cr–O": 1.98, "Bi–O": 2.13}, "neighbours": {"Bi": "6 O (2 at 2.13 and 4 at 2.23 Å) [BiO₆ octahedron, angles 73 to 107°]", "Cr": "6 O (2 at 1.98, 2 at 2.00 and 2 at 2.04 Å) [CrO₆ octahedron, angles 70 to 104°]", "W": "6 O (4 at 1.92 and 2 at 1.94 Å) [WO₆ octahedron]", "O1": "2 Cr at 2.00 Å and 1 Bi at 2.13 Å", "O2": "1 W at 1.94 Å and 2 Cr at 2.04 Å", "O3": "1 W at 1.92 Å, 1 Cr at 1.98 Å (W–O–Cr 138°) and 1 Bi at 2.23 Å"}, "shortest_distances_of_other_pairs_Å": {"Cr–Cr": 3.09, "Bi–W": 3.18, "Cr–W": 3.62, "Bi–Cr": 3.66}, "lowest_mixture_of_other_formulas": [{"formula": "Cr2WO6", "space_group": "P4_2/mnm", "share_of_atoms": 0.375, "formation_energy_eV_per_atom": -2.315, "structure_is_from": "the Materials Project"}, {"formula": "Bi2WO6", "space_group": "Pca2_1", "share_of_atoms": 0.375, "formation_energy_eV_per_atom": -1.84, "structure_is_from": "the Materials Project"}, {"formula": "CrO2", "space_group": "P4_2/mnm", "share_of_atoms": 0.25, "formation_energy_eV_per_atom": -2.077, "structure_is_from": "the Materials Project"}], "energy_above_that_mixture_meV_per_atom": 122}, "structure": {"cell": {"a": 6.545, "b": 6.583, "c": 6.367}, "sites": [["Bi", "2a", 0, 0, 0], ["Cr", "4l", 0, 0.5, 0.2575], ["W", "2d", 0, 0, 0.5], ["O", "4g", 0.3256, 0, 0], ["O", "4h", 0.2971, 0, 0.5], ["O", "8n", 0, 0.2005, 0.282]], "relaxed_in": "r²SCAN+U (U = 1 eV on Cr and 3 eV on W)", "before_relaxation": {"source": "a calculated one from the Alexandria database", "space_group": "Cmmm", "cell": {"a": 6.622, "b": 6.706, "c": 6.513}, "sites": [["Bi", "2a", 0, 0, 0], ["Cr", "4l", 0, 0.5, 0.2596], ["W", "2d", 0, 0, 0.5], ["O", "4g", 0.328, 0, 0], ["O", "4h", 0.2989, 0, 0.5], ["O", "8n", 0, 0.1993, 0.2827]]}}, "notes_on_the_results": {"notes": ["Through its 6 O, Bi shares edges with 2 W, and corners with 8 Cr. Through its 6 O, Cr shares edges with 2 Cr, and corners with 4 Bi and 4 W. Through its 6 O, W shares edges with 2 Bi, and corners with 8 Cr.", "The magnetic order is undecided, since the lowest states are too close to rank with confidence.", "In its magnetic order, a distortion shifts atoms by up to 0.05 Å, which is averaged out in the structure that is given. Before that averaging, half of Cr has 6 O (2 at 1.97, 2 at 1.99 and 2 at 2.05 Å) and half has 6 O (2 at 1.98, 2 at 2.01 and 2 at 2.02 Å).", "Occupations of the d shells' natural orbitals, out of 1 for each spin, with U = 1 eV on Cr and 3 eV on W: Cr, majority 0.97 × 2, 0.96, 0.31, 0.29 and minority 0.23 × 2, 0.10, 0.09, 0.07; W, majority 0.40, 0.38, 0.37, 0.35, 0.33 and minority 0.39, 0.38, 0.35, 0.32, 0.30.", "The electrons with a U may settle in several states, and this is the lowest that a search found in this cell.", "The crystal comes out as a metal with its U, which suits insulators: a U favours moments, and an order of charges or orbitals that would open a gap can be missed."]}, "run_times": {"relaxation_and_ground_state": ["The learned potential PET-OMat, first guess at the structure, which DFT may not use (12 atoms): 9 s on 4 vCPUs (Intel Xeon).", "r²SCAN+U single point, 10 runs: from 4 s (12 atoms, 192 k-points, light settings) to 21 s (12 atoms, 192 k-points, spin-polarised, light settings) on 4 vCPUs (AMD EPYC), summing to 2.3 min.", "r²SCAN+U single point, 17 runs (spin-polarised): from 11 s (24 atoms, 96 k-points, light settings) to 4.6 min (48 atoms, 64 k-points, light settings) on 16 vCPUs (AMD EPYC), summing to 10 min.", "r²SCAN+U search for the lowest filling of the orbitals, 2 runs (spin-polarised, light settings): 19 s (24 atoms, 16 k-points) and 24 s (12 atoms, 3×3×3 k-mesh) on 4 vCPUs (AMD EPYC).", "r²SCAN+U relaxation, 7 runs (spin-polarised): from 18 s (12 atoms, 256 k-points, 6 steps) to 2.9 min (24 atoms, 384 k-points, 5 steps) on 16 vCPUs (AMD EPYC), summing to 7.7 min.", "r²SCAN+U single point with band energies (24 atoms, 384 k-points, bands at 162 k-points, spin-polarised): 59 s on 16 vCPUs (AMD EPYC).", "r²SCAN+U single point with density of states (24 atoms, 147 k-points, 1,176-point k-mesh for the density of states, spin-polarised): 36 s on 16 vCPUs (AMD EPYC).", "r²SCAN+U+SOC single point with density of states (24 atoms, 147 k-points, 1,176-point k-mesh for the density of states): 2.1 min on 16 vCPUs (AMD EPYC).", "Together these used 6.0 vCPU-hours."]}}